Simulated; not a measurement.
{"property": "hyperfine couplings of a paramagnetic defect, as ESR and ENDOR would see them", "host": "β-Si₃N₄", "formula": "Si3N4", "defect": "Ag on a site of Si", "symbol": "Ag_Si", "charge": -1, "spin_S": "1", "method": "Every coupling is calculated by DFT, and not measured, in the plane-wave PAW program VASP 6.6.1 (a patched build), with the tensors as in Szász, Hornos, Marsman and Gali (Phys. Rev. B 88, 075202). Each is under its method's name: the screened hybrid HSE06; DD-PBE0, an unscreened hybrid with a share of 1/ε∞ = 0.248 of exact exchange (with ε∞ from r²SCAN in our DFT code); the meta-GGA r²SCAN; or the GGA PBEsol. With less exact exchange a trapped carrier tends to spread further. The cell has 168 sites, on r²SCAN's lattice from our DFT code, with the Γ point alone, a cutoff of 400 eV and the PAW files Ag_sv_GW, N and Si_GW. The starting structure and the spin came from an earlier search over sites, shapes and spins, in r²SCAN and HSE06 in our DFT code. HSE06 relaxed it at that spin, aiming at forces under 0.05 eV/Å. Each method was then made self-consistent at that one structure and spin, from HSE06's orbitals. The contact term includes VASP's perturbative term for the core's polarisation at Ag and N, which VASP finds with a GGA's potential in every method. It leaves out the frozen core's polarisation at Si. No zero-field splitting is given, since this method can't give one for spins on heavier atoms or on separate anions. The calculation is scalar-relativistic, with no spin–orbit coupling, and so has no g shift and no orbital term. It has no vibrations either. Nuclear spins, moments and abundances are from EasySpin's table, after Stone (IAEA INDC(NDS)-0658 and 0650).", "lab_check": "For transition-metal guests' own nuclei, the method missed its check against 28 measured couplings: HSE06's median error in a coupling's size was 39%, with 8 within 30%. DD-PBE0's was 39%, r²SCAN's 51% and PBEsol's 48%. Even the 16 d³ and d⁵ ions of V to Fe, which have little orbital moment, were all too small in size in HSE06, by 30 to 57%. The 5 d⁷ and d⁸ ions of Co, Ni and Cu, whose orbital term is left out, were all too large, by 15 to 216%. For nuclei other than transition-metal guests' own, the method passed its check against 73 measured couplings of 45 centres: HSE06's median error in a coupling's size was 7%, with 65 within 30%. DD-PBE0's was 7%, r²SCAN's 10% and PBEsol's 19%. HSE06's median error in 16 measured quadrupole couplings' sizes was 8%, and 58 of 71 centres had the point group of their source's model. Signs weren't checked, and many of the measured values were read from abstracts or from others' tables. Another 8 measured centres have no finished calculation.", "known_error": "In tests in HSE06 on a few centres, the largest coupling of the atom with the most spin changed by up to 7% in a cell twice as large (5 centres, in SiC, AlN, Si₃N₄ and HfO₂), by up to 3% with a higher cutoff and finer grids (9 centres), and by under 1% when relaxed further (10). In the first two of those tests, weaker couplings changed by up to 11% and 6%. All of those were at the Γ point. For five more centres in smaller cells of InGaZnO₄, In₂O₃ and ZnO, three of them at a mean-value point, the higher cutoff and finer grids changed none by over 4%. In narrower gaps the spin reaches further, and the errors are larger: for Se⁺ in Si, in PBEsol, 512 sites on a mesh changed the nearest Si's coupling by about 20%, and a weaker one by over a factor of two. Each PAW file was tested on a few small radicals or free ions, against all-electron X2C in PySCF in the same functional, with the coupling's operator by our own code. Each isotope below has VASP's error in a for the worst test with s-like spin, and for the worst with pure p or d spin, whose a comes from polarisation alone, where there was such a test. Those errors are percentages of the all-electron HSE06 value, and a positive one lies on the side away from zero. With p or d spin, much of r²SCAN's and PBEsol's difference from HSE06 in a is this error in the core's treatment, so b and the atoms' spins compare the functionals more fairly. The field gradients weren't tested in that way. Quadrupole couplings of B, Zn, Ga, Ge and In may be somewhat off. Searching 47 defects again, with three times the random moves, found a state that was over 0.1 eV lower at 5 of their 154 stable charges (3%), all in oxides.", "definitions": "Couplings are for H = S·A·I, with the state's whole spin S, and include the sign of the isotope's magnetic moment. The isotropic part a is the contact term. The axial part b is half of the dipolar principal value of largest size, so an axial tensor has a + 2b along its axis and a − b across it. At g = 2, 28.0 MHz splits a line by 1 mT. Vzz is the electric field gradient's principal value of largest size, and η is |Vxx − Vyy|/|Vzz|. In the methods other than HSE06, b and Vzz are from the principal values whose axes lie nearest to HSE06's. An atom's spin is the net spin, in electrons, of all the space that is nearer to it than to any other atom, so a vacancy's is shared among its neighbours. The parts by angular momentum are those within its PAW sphere, which misses much of a diffuse orbital and can take in some of a neighbour's. Places are in Å from the defect's middle. They and the axes are in the Cartesian frame of the primitive cell below. A small v is a vacancy.", "notes": ["Another state, with S = 0, was relaxed too, and in HSE06 lies 0.11 eV above this one.", "Spin lies in the d shell of Ag. Except in high-spin d⁵ and octahedral d³, the missing orbital term can change its couplings by up to a factor of three, or even their sign."], "structure_in_HSE06": {"in_words": "One Ag lies on a 4-fold site of Si, with 4 N at 2.02 to 2.08 Å.", "atoms_as_element_x_y_z_spin": ["Ag 0.00 0.00 0.00 0.63", "N -0.82 0.44 1.79 0.17", "N -0.83 0.44 -1.79 0.17", "N 0.43 -1.99 0.00 0.36", "N 1.96 0.67 0.01 0.40"]}, "spin_on_all_atoms_by_element": {"HSE06": {"Ag": 0.63, "N": 1.31, "Si": 0.06}, "DD-PBE0": {"Ag": 0.64, "N": 1.31, "Si": 0.06}, "r²SCAN": {"Ag": 0.61, "N": 1.34, "Si": 0.06}, "PBEsol": {"Ag": 0.58, "N": 1.33, "Si": 0.09}}, "isotopes": {"¹⁰⁷Ag": {"I": "1/2", "γ/2π_MHz/T": -1.731, "natural_abundance_percent": 51.839, "tests_on_radicals": {"with pure d spin": {"all_electron_a_in_HSE06_MHz": 108, "VASP's_error_percent": {"HSE06": 2}}, "with s-like spin": {"all_electron_a_in_HSE06_MHz": -1759, "VASP's_error_percent": {"HSE06": 1, "r²SCAN": 1, "PBEsol": 0}}, "VASP's_error_in_b_in_HSE06_percent": 1}}, "¹⁴N": {"I": "1", "γ/2π_MHz/T": 3.078, "Q_barn": 0.02044, "natural_abundance_percent": 99.632, "tests_on_radicals": {"with s-like spin": {"all_electron_a_in_HSE06_MHz": 127, "VASP's_error_percent": {"HSE06": 2, "r²SCAN": 13, "PBEsol": 5}}, "with pure p spin": {"all_electron_a_in_HSE06_MHz": 26.2, "VASP's_error_percent": {"HSE06": 6, "r²SCAN": 67, "PBEsol": 22}}, "VASP's_error_in_b_in_HSE06_percent": 3}}, "²⁹Si": {"I": "1/2", "γ/2π_MHz/T": -8.465, "natural_abundance_percent": 4.6832, "tests_on_radicals": {"with s-like spin": {"all_electron_a_in_HSE06_MHz": -416, "VASP's_error_percent": {"HSE06": 1, "r²SCAN": -5, "PBEsol": 2}}, "with pure p spin": {"all_electron_a_in_HSE06_MHz": -145, "VASP's_error_percent": {"HSE06": 3, "r²SCAN": -15, "PBEsol": 8}}, "VASP's_error_in_b_in_HSE06_percent": -1}}}, "about_the_shells": "No symmetry was imposed on the runs. The approximate point group has those of the crystal's operations that keep the nearby atoms within 0.07 Å (0.2 Å in a flexible network, if its bonds match), and the main spins and their couplings within 15%, in HSE06 or on a mesh if one was run. Spins and tensors are averaged over it, since the supercell and its k-point often have less symmetry than the defect. Where they split like nuclei by more than that, the group found is too low. A shell is the nuclei of one element that lie about as far from the defect's middle and whose principal values match within about 5% of the largest, by symmetry or by chance. Its values are their mean, and its place, neighbours and axis are those of one of them. Only the defect's own atoms, those with the most spin and the most strongly coupled are given, and none that lies nearly as close to the defect's image in the next cell. The values are for one frozen structure, whose spin can be gathered on fewer atoms than ESR finds. A real centre that hops or tunnels between like distortions shows their average, and one on another of the host's sites may differ.", "approximate_point_group": "Cs", "shells": [{"nucleus": "¹⁰⁷Ag", "count": 1, "role": "the defect's own and the one with the most spin in HSE06", "place_Å": "0.00 0.00 0.00", "neighbours": "4 N at 2.02 to 2.08 Å", "spin_on_each_atom": {"HSE06": 0.634, "DD-PBE0": 0.636, "r²SCAN": 0.607, "PBEsol": 0.577}, "spin_in_its_sphere_in_HSE06": {"s": -0.007, "p": 0.027, "d": 0.565, "f": 0.002}, "isotropic_a_MHz": {"HSE06": 63.7, "DD-PBE0": 64.8, "r²SCAN": 47.2, "PBEsol": 21.2}, "core's_part_of_a_in_HSE06_MHz": 12.1, "axial_b_MHz": {"HSE06": -7.56, "DD-PBE0": -7.59, "r²SCAN": -7.0, "PBEsol": -7.37}, "principal_values_in_HSE06_MHz": [77.6, 64.9, 48.6]}, {"nucleus": "¹⁴N", "count": 1, "place_Å": "1.96 0.67 0.01", "from_the_nearest_atom_with_the_most_spin_Å": 2.08, "neighbours": "2 Si at 1.67 to 1.68 Å and 1 Ag at 2.08 Å", "spin_on_each_atom": {"HSE06": 0.398, "DD-PBE0": 0.399, "r²SCAN": 0.367, "PBEsol": 0.329}, "spin_in_its_sphere_in_HSE06": {"s": 0.021, "p": 0.277}, "isotropic_a_MHz": {"HSE06": 22.5, "DD-PBE0": 22.3, "r²SCAN": 24.8, "PBEsol": 16.7}, "core's_part_of_a_in_HSE06_MHz": -9.94, "axial_b_MHz": {"HSE06": 10.2, "DD-PBE0": 10.2, "r²SCAN": 9.53, "PBEsol": 8.22}, "principal_values_in_HSE06_MHz": [42.8, 12.4, 12.2], "axis_of_b_in_HSE06": "0.93 0.37 0.00", "quadrupole_coupling_eQVzz/h_MHz": {"HSE06": -3.68, "DD-PBE0": -3.69, "r²SCAN": -3.46, "PBEsol": -3.16}, "η_in_HSE06": 0.94}, {"nucleus": "¹⁴N", "count": 1, "place_Å": "0.43 -1.99 0.00", "from_the_nearest_atom_with_the_most_spin_Å": 2.03, "neighbours": "2 Si at 1.69 Å and 1 Ag at 2.03 Å", "spin_on_each_atom": {"HSE06": 0.359, "DD-PBE0": 0.359, "r²SCAN": 0.351, "PBEsol": 0.339}, "spin_in_its_sphere_in_HSE06": {"s": 0.021, "p": 0.248}, "isotropic_a_MHz": {"HSE06": 24.1, "DD-PBE0": 24.0, "r²SCAN": 25.5, "PBEsol": 17.8}, "core's_part_of_a_in_HSE06_MHz": -9.01, "axial_b_MHz": {"HSE06": 7.32, "DD-PBE0": 7.33, "r²SCAN": 6.86, "PBEsol": 5.9}, "principal_values_in_HSE06_MHz": [38.7, 19.0, 14.6], "axis_of_b_in_HSE06": "-0.51 0.86 0.00", "quadrupole_coupling_eQVzz/h_MHz": {"HSE06": -2.6, "DD-PBE0": -2.61, "r²SCAN": -2.35, "PBEsol": -2.04}, "η_in_HSE06": 0.88}, {"nucleus": "¹⁴N", "count": 2, "place_Å": "-0.82 0.44 1.79", "from_the_nearest_atom_with_the_most_spin_Å": 2.02, "neighbours": "2 Si at 1.64 to 1.66 Å and 1 Ag at 2.02 Å", "spin_on_each_atom": {"HSE06": 0.17, "DD-PBE0": 0.169, "r²SCAN": 0.179, "PBEsol": 0.181}, "spin_in_its_sphere_in_HSE06": {"s": 0.006, "p": 0.117}, "isotropic_a_MHz": {"HSE06": 6.3, "DD-PBE0": 6.28, "r²SCAN": 7.56, "PBEsol": 4.31}, "core's_part_of_a_in_HSE06_MHz": -4.36, "axial_b_MHz": {"HSE06": 2.74, "DD-PBE0": 2.74, "r²SCAN": 2.6, "PBEsol": 2.17}, "principal_values_in_HSE06_MHz": [11.8, 5.5, 1.62], "axis_of_b_in_HSE06": "-0.49 0.49 0.72", "quadrupole_coupling_eQVzz/h_MHz": {"HSE06": -1.63, "DD-PBE0": -1.63, "r²SCAN": -1.46, "PBEsol": -1.33}, "η_in_HSE06": 0.54}, {"nucleus": "²⁹Si", "count": 2, "place_Å": "0.37 -2.80 1.48", "from_the_nearest_atom_with_the_most_spin_Å": 3.19, "neighbours": "4 N at 1.69 to 1.74 Å", "spin_on_each_atom": {"HSE06": 0.008, "DD-PBE0": 0.008, "r²SCAN": 0.008, "PBEsol": 0.011}, "spin_in_its_sphere_in_HSE06": {"s": -0.001, "d": 0.007}, "isotropic_a_MHz": {"HSE06": 6.5, "DD-PBE0": 6.46, "r²SCAN": 7.07, "PBEsol": 4.74}, "axial_b_MHz": {"HSE06": -0.82, "DD-PBE0": -0.82, "r²SCAN": -0.74, "PBEsol": -0.69}, "principal_values_in_HSE06_MHz": [7.47, 7.17, 4.87], "axis_of_b_in_HSE06": "-0.15 0.04 0.99"}, {"nucleus": "²⁹Si", "count": 1, "place_Å": "3.17 -0.49 0.00", "from_the_nearest_atom_with_the_most_spin_Å": 3.2, "neighbours": "4 N at 1.67 to 1.74 Å", "spin_on_each_atom": {"HSE06": 0.003, "DD-PBE0": 0.003, "r²SCAN": 0.002, "PBEsol": 0.005}, "spin_in_its_sphere_in_HSE06": {"s": -0.001, "d": 0.005}, "isotropic_a_MHz": {"HSE06": 5.72, "DD-PBE0": 5.68, "r²SCAN": 6.02, "PBEsol": 3.53}, "axial_b_MHz": {"HSE06": -0.99, "DD-PBE0": -0.99, "r²SCAN": -0.87, "PBEsol": -0.88}, "principal_values_in_HSE06_MHz": [6.94, 6.47, 3.75], "axis_of_b_in_HSE06": "-0.41 0.91 0.00"}, {"nucleus": "¹⁴N", "count": 1, "place_Å": "4.59 0.51 -0.01", "from_the_nearest_atom_with_the_most_spin_Å": 4.62, "neighbours": "3 Si at 1.72 to 1.74 Å", "spin_on_each_atom": {"HSE06": 0.047, "DD-PBE0": 0.047, "r²SCAN": 0.052, "PBEsol": 0.052}, "spin_in_its_sphere_in_HSE06": {"s": 0.003, "p": 0.034}, "isotropic_a_MHz": {"HSE06": 3.83, "DD-PBE0": 3.83, "r²SCAN": 4.32, "PBEsol": 3.26}, "core's_part_of_a_in_HSE06_MHz": -1.25, "axial_b_MHz": {"HSE06": 1.35, "DD-PBE0": 1.34, "r²SCAN": 1.45, "PBEsol": 1.37}, "principal_values_in_HSE06_MHz": [6.53, 2.52, 2.44], "axis_of_b_in_HSE06": "0.92 -0.39 0.00", "quadrupole_coupling_eQVzz/h_MHz": {"HSE06": -2.09, "DD-PBE0": -2.1, "r²SCAN": -1.99, "PBEsol": -1.9}, "η_in_HSE06": 0.15}, {"nucleus": "²⁹Si", "count": 2, "place_Å": "0.13 -0.11 3.00", "from_the_nearest_atom_with_the_most_spin_Å": 3.0, "neighbours": "4 N at 1.64 to 1.75 Å", "spin_on_each_atom": {"HSE06": 0.0, "DD-PBE0": 0.0, "r²SCAN": 0.0, "PBEsol": 0.003}, "spin_in_its_sphere_in_HSE06": {"s": -0.001, "p": -0.001, "d": 0.002}, "isotropic_a_MHz": {"HSE06": 3.66, "DD-PBE0": 3.62, "r²SCAN": 4.04, "PBEsol": 2.96}, "axial_b_MHz": {"HSE06": -0.34, "DD-PBE0": -0.35, "r²SCAN": -0.31, "PBEsol": -0.26}, "principal_values_in_HSE06_MHz": [4.17, 3.84, 2.97], "axis_of_b_in_HSE06": "-0.03 0.04 1.00"}], "agreement_between_methods": {"about": "Each is against HSE06. The overlap is 1 − Σ|s − s′|/Σ(|s| + |s′|) over all atoms, and is 1 where their spins are the same. The counts and the mean are over the shells above that have a principal value of 5 MHz or more in HSE06, and the mean is of the changes' sizes, in the principal value whose axis lies nearest to that of HSE06's largest. DD-PBE0 has nearly HSE06's share of exact exchange in this host, so their agreement is little test.", "DD-PBE0": {"overlap_of_the_atoms'_spins": 1.0, "shells_with_the_same_sign_of_a": "7 of 7", "same_strongest_shell": true, "mean_change_in_the_largest_principal_value_percent": 1}, "r²SCAN": {"overlap_of_the_atoms'_spins": 0.97, "shells_with_the_same_sign_of_a": "7 of 7", "same_strongest_shell": true, "mean_change_in_the_largest_principal_value_percent": 8}, "PBEsol": {"overlap_of_the_atoms'_spins": 0.93, "shells_with_the_same_sign_of_a": "7 of 7", "same_strongest_shell": true, "mean_change_in_the_largest_principal_value_percent": 27}}, "host_crystal": {"space_group": "P6_3/m", "primitive_cell_Å": ["0.0000 0.0000 -2.9061", "3.8027 -6.5865 0.0000", "-7.6055 0.0000 0.0000"], "supercell_matrix": [[0, 2, 1], [0, 1, -1], [-4, -1, 0]], "nearest_image_Å": 13.2}, "run_times": ["a rough start in PBEsol or PBEsol+U, an HSE06 relaxation, and the couplings in HSE06 and then in the three other methods, in VASP (168 atoms): 4,908 s on 16 vCPUs (Intel Xeon).", "a rough start in PBEsol or PBEsol+U and an HSE06 relaxation of the other state, in VASP (168 atoms): 2,268 s on 16 vCPUs (AMD EPYC)."]}